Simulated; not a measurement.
{"formula": "Ag2CO3", "space_group": "P2_1/m", "property": "point defect", "of": {"defect": "Na on Ag's site"}, "method": {"name": "HSE06 supercell at one k-point, with the atoms held where r²SCAN left them after a search in PBEsol, and corrected for its size", "program": "VASP 6.6.1, with our DFT code for the band gap and the permittivities, and pydefect 0.10.1 for the correction"}, "notes": ["VASP then ran HSE06 on one of the defect's structures and on the perfect cell, with the atoms held. Those are the states that were stable in r²SCAN or might become so, and the hybrid hasn't tested any other charge. The valence-band top is the perfect cell's highest level, moved by r²SCAN's step from its k-point to the true top, and the gap of 1.9 eV is HSE06's by our DFT code.", "An electron that might trap itself beside it wasn't sought. Only the nearest neighbours are listed, so longer bonds may be left out.", "The remaining notes are on the crystal's structure and ground state.", "r²SCAN puts Cu's and Ag's filled d levels too high, so such a compound's gap is typically 0.8 to 1.5 eV too narrow, and can close."], "caution": "Some of these results are doubtful; see the notes after them.", "structure": {"cell": {"a": 3.182, "b": 9.643, "c": 4.901, "beta": 93.57}, "sites": [["Ag", "4f", 0.2359, 0.0716, 0.2007], ["C", "2e", 0.7958, 0.25, 0.715], ["O", "2e", 0.9721, 0.25, 0.9607], ["O", "4f", 0.2915, 0.6348, 0.4066]], "relaxed_in": "r²SCAN", "starting_structure": "a measured one from the Crystallography Open Database"}, "values": {"host_band_gap_eV": 1.88, "stable_charges": [0], "transition_levels": []}, "ground_state": {"method": "r²SCAN", "program": "our DFT code", "energy_above_hull_meV_per_atom": 0, "magnetic_order": "none"}, "notes_on_the_results": {"notes": ["Charges from +2 to −2 were calculated, in a supercell of 72 atoms whose images lie 9.8 Å apart. There, at one mean-value k-point, away from Γ, VASP relaxed 15 defect structures with PBEsol, and then, with r²SCAN, the best at each charge that the defect held. A relaxation stops, often at its first step in the second functional, once it is predicted to gain under 4 meV more in the first or 8 meV in the second, and that gain is counted. One that runs out of steps may have up to 50 meV left. The size correction (after Kumagai and Oba) uses a static permittivity taken as 8.9 to 16.7 by axis. In our DFT code's perturbation theory with r²SCAN a polar vibration is too near zero in frequency to fix the permittivity, and that vibration is taken as real and very soft.", "The defect is neutral at every Fermi level, with no level found in the gap. No positive state was found to be stable in the gap. No negative state was found to be stable in the gap.", "Counting from the valence-band top, the study from r²SCAN's energies, in the same gap, has no level in the gap.", "At a charge of 0, it has 4 O at 2.22 to 2.35 Å, where Ag had 4 O at 2.22 to 2.70 Å, and lies 0.4 Å off the site."], "on_the_method": {"known_error": "This sort of defect wasn't checked systematically, but donors' levels deeper than 0.1 eV were 0.3 eV from measured ones on average, and anion vacancies' 0.5 eV."}}, "run_times": {"this_property": ["Our DFT code, r²SCAN single point (12 atoms, 56 k-points): 8 s on 4 vCPUs (Intel Xeon 6975P-C).", "Our DFT code, HSE06 single point with band energies (12 atoms, 108 k-points, bands at 5 k-points): 65 s on 16 vCPUs (AMD EPYC).", "Our DFT code, r²SCAN single point with band energies (12 atoms, 135 k-points, bands at 4 k-points): 7 s on 4 vCPUs (Intel Xeon).", "Our DFT code, r²SCAN DFPT Γ-point phonons, permittivity and Born charges with their ground state (12 atoms, 96 k-points, further k-points of its own for the field's response): 5.8 min on 4 vCPUs (Intel Xeon Platinum 8375C).", "Our DFT code, r²SCAN DFPT Γ-point phonons with their ground state (12 atoms, 432 k-points): 5 s on one H100 GPU.", "pydefect, finite-size charge corrections, 13 runs: 2 to 3 s each on 4 vCPUs (AMD EPYC), summing to 38 s.", "Its runs, timed or not, include those on the perfect crystal, and the semilocal search for the defect's structures."]}}